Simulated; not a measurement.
{"series": "The residual resistivity of amorphous Cu–Si", "what_changes": "the share of Si", "about": "These values are gathered from the members' own records, and the series may have further members that aren't given here. A pair of members is compared in the methods that have both. The methods disagree on it if two put it in opposite orders, each by more than any stated margin, and it's otherwise too close to tell if one is within that margin. Signs are counted likewise. A percentage is null where the mean size is within the margin. Agreement between methods doesn't show that they're right.", "quantities": [{"quantity": "the residual resistivity, in µΩ·cm", "methods_and_checks": ["The Kubo–Greenwood formula on plane-wave DFT in VASP, with our own extrapolation from an added scattering rate η to none, in three glasses of about 140 atoms that a learned potential quenched, with their atoms at rest after relaxations by a learned potential and then PBEsol. The cells' scatter leaves a value unsure by several per cent or more, in all the methods alike, so close members' order is unsure. We haven't tested the size of the glass's cell, or the speed of its quench. This method missed its lab check on glasses. r²SCAN (or PBEsol, for one with moments) was off by a factor of 1.5 on average, where our limit for passing is 1.35, against the measured resistivities of 14 amorphous alloys of transition metals with Si, Al or N. It was too low for 12 of them, and sevenfold too low for the richest in Si. It also put two of Ti with Si in the wrong order, among three pairs that differ only in composition. All were of two elements, only one had N, and none had Cu, Ru, Rh, Ir, B, C, O or two transition metals."], "members": [{"member": "20.0 at.% Si", "note": "In r²SCAN, PBEsol and LDA the cells differ so much that the value is over 15% unsure.", "r²SCAN": 93.5, "PBEsol": 89.2, "LDA": 87.8}, {"member": "35.0 at.% Si", "r²SCAN": 118.0, "PBEsol": 107.0, "LDA": 105.0}, {"member": "50.0 at.% Si", "r²SCAN": 141.0, "PBEsol": 127.0, "LDA": 126.0}, {"member": "80.0 at.% Si", "note": "In r²SCAN the cells differ so much that the value is over 15% unsure. In r²SCAN, PBEsol and LDA the cells have so few levels near the Fermi level that the extrapolation is doubtful. Above about 300 µΩ·cm, localisation and the functionals' too small gaps matter, so the true value may be far higher. In our lab check, glasses with 65% of Si or more came out too low, by up to sevenfold. A relaxation stopped early, with forces of up to 0.56 eV/Å and pressures of up to 0.2 GPa.", "r²SCAN": 600.0, "PBEsol": 483.0, "LDA": 483.0}], "agreement": {"margin": 10.0, "all methods": {"on_each_member's_sign": {"agree": 4, "disagree": 0}, "on_each_pair's_order": {"agree": 6, "disagree": 0}}, "PBEsol against r²SCAN": {"on_each_member's_sign": {"agree": 4, "disagree": 0}, "on_each_pair's_order": {"agree": 6, "disagree": 0}, "mean_difference": -36.6, "mean_absolute_difference_as_percent_of_the_mean_size": 15.4, "mean_absolute_difference_in_changes_between_members_as_percent_of_their_mean_size": 22.1}, "LDA against r²SCAN": {"on_each_member's_sign": {"agree": 4, "disagree": 0}, "on_each_pair's_order": {"agree": 6, "disagree": 0}, "mean_difference": -37.7, "mean_absolute_difference_as_percent_of_the_mean_size": 15.8, "mean_absolute_difference_in_changes_between_members_as_percent_of_their_mean_size": 21.8}}}]}